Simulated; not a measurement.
{"formula": "Sr2WO5", "space_group": "C2/c", "property": "Seebeck coefficient against doping and temperature", "of": {"carriers": "electrons"}, "method": {"name": "Boltzmann equation at a constant relaxation time, on r²SCAN's bands with spin–orbit coupling", "program": "The DFT code and BoltzTraP2 26.3.1", "known_error": "In our only tests with gaps over 1 eV in r²SCAN, on three oxides and TiCoSb, whose gaps reach 2.2 eV, it fell short of all 14 measured coefficients, typically by a third."}, "notes": ["BoltzTraP2 interpolated the bands from 222 k-points that symmetry leaves distinct, and misses further points near the edges by about 2 meV.", "Each mass is that of one parabolic band with as many electrons and the same conductivity or Seebeck coefficient.", "The values without an axis are for grains of all orientations side by side. In so low a symmetry the axes are the conductivity's principal ones, which are found anew at each doping and temperature.", "While one sign of carrier conducts, the coefficient depends on how the relaxation time changes with energy, and not on its length. The second set of values has scattering in proportion to the density of states, which in doped crystals missed measurements by more, nearly always falling short, and sometimes had the wrong sign.", "Doping only moves the Fermi level in the static crystal's bands, which is crude at 10²¹ per cm³. Phonon drag and polarons are left out, and whether the crystal can be so doped or so heated isn't calculated.", "The remaining notes are on the crystal's structure and ground state.", "The gap in r²SCAN is typically 20 to 30% too narrow, by our tests."], "caution": "Some of these results are doubtful; see the notes after them.", "structure": {"cell": {"a": 11.365, "b": 5.675, "c": 7.717, "beta": 109.68}, "sites": [["Sr", "8f", 0.172, 0.474, 0.3356], ["W", "4a", 0, 0, 0], ["O", "4e", 0, 0.0697, 0.25], ["O", "8f", 0.1267, 0.2361, 0.5881], ["O", "8f", 0.129, 0.2256, 0.0394]], "relaxed_in": "r²SCAN", "starting_structure": "a calculated one from the Alexandria database"}, "values": {"net_doping_per_cm3": [1e+18, 1e+19, 1e+20, 1e+21], "seebeck_coefficient_microvolt_per_K": {"300 K": [-512, -317, -143, -72], "600 K": [-636, -439, -253, -119], "900 K": [-712, -514, -321, -153]}, "seebeck_coefficient_with_scattering_by_density_of_states_microvolt_per_K": {"300 K": [-450, -256, -86, 5], "600 K": [-546, -349, -161, -41], "900 K": [-616, -418, -226, -82]}, "seebeck_coefficient_by_axis_microvolt_per_K": {"best conducting": {"300 K": [-519, -323, -152, -89], "600 K": [-658, -461, -276, -138], "900 K": [-736, -538, -345, -171]}, "second": {"300 K": [-502, -306, -128, -32], "600 K": [-590, -392, -200, -55], "900 K": [-640, -442, -246, -79]}, "third": {"300 K": [-506, -310, -134, -12], "600 K": [-602, -405, -215, -34], "900 K": [-655, -457, -262, -62]}}, "conductivity_over_relaxation_time_1e18_per_ohm_m_s": {"300 K": [0.026, 0.25, 2.4, 16], "600 K": [0.021, 0.2, 1.9, 15], "900 K": [0.017, 0.17, 1.6, 14]}, "conductivity_over_relaxation_time_by_axis_1e18_per_ohm_m_s": {"best conducting": {"300 K": [0.044, 0.44, 4.2, 36], "600 K": [0.04, 0.4, 3.9, 35], "900 K": [0.036, 0.36, 3.6, 33]}, "second": {"300 K": [0.018, 0.18, 1.6, 6.2], "600 K": [0.012, 0.12, 1.0, 4.9], "900 K": [0.0072, 0.072, 0.66, 3.8]}, "third": {"300 K": [0.015, 0.14, 1.3, 5.8], "600 K": [0.01, 0.1, 0.93, 4.6], "900 K": [0.0067, 0.066, 0.62, 3.5]}}, "fermi_level_above_the_conduction_band_bottom_eV": {"300 K": [-0.09, -0.03, 0.05, 0.2], "600 K": [-0.25, -0.12, 0.0, 0.18], "900 K": [-0.44, -0.26, -0.07, 0.15]}, "conductivity_mass_in_electron_masses": {"300 K": [1.1, 1.1, 1.2, 1.8], "600 K": [1.4, 1.4, 1.4, 1.9], "900 K": [1.7, 1.7, 1.7, 2.1]}, "seebeck_mass_in_electron_masses": {"300 K": [1.2, 1.2, 1.2, 2.5], "600 K": [1.5, 1.5, 1.6, 2.2], "900 K": [1.8, 1.8, 1.9, 2.1]}, "highest_power_factor_over_relaxation_time_1e10_W_per_m_K2_s": {"300 K": 8.3, "600 K": 21, "900 K": 32}, "doping_at_that_power_factor_per_cm3": {"300 K": 1e+21, "600 K": 9e+20, "900 K": 1e+21}, "seebeck_coefficient_at_that_power_factor_microvolt_per_K": {"300 K": -72, "600 K": -122, "900 K": -153}, "with_a_coefficient_of_at_least_100_microvolt_per_K": {"highest_power_factor_over_relaxation_time_1e10_W_per_m_K2_s": {"300 K": 5.2}, "doping_at_that_power_factor_per_cm3": {"300 K": 2e+20}, "seebeck_coefficient_at_that_power_factor_microvolt_per_K": {"300 K": -101}}, "gap_of_these_bands_eV": 2.81}, "ground_state": {"method": "r²SCAN", "program": "dft", "energy_above_hull_meV_per_atom": 64, "magnetic_order": "none"}, "notes_on_the_results": {"notes": ["The bands have a gap of 2.81 eV, against a gap of 2.86 eV without spin–orbit coupling.", "Within 0.3 eV of their bottom, the conduction bands have minima at Γ (one valley) and at the zone-boundary point k = (0.5, 0.5, 0) (2 valleys, 0.18 eV higher). Here k is in the reciprocal axes of the conventional cell. Valleys with a barrier of under 15 meV between them count as one.", "The highest power factor is sought among the dopings of 10¹⁷ to 10²¹ per cm³ that give the coefficient the carriers' own sign, and leave the Fermi level within 0.5 eV of the gap. At 300 and 900 K it is still rising at one of those limits. At 300 K its coefficient is under 100 μV/K in size, so the carriers' own conduction of heat would leave a poor thermoelectric.", "The remaining notes are on the crystal's structure and ground state.", "The crystal lies 64 meV per atom above another structure of this formula, one from our own calculations in space group C2/m.", "Another structure of this formula, one from the Materials Project in space group Pnma, lies 51 meV per atom below the crystal."]}, "run_times": {"this_property": ["r²SCAN+SOC single point with band energies, 2 runs (16 atoms, 45 k-points): 23 s (bands at 57 k-points) and 57 s (bands at 205 k-points) on 16 vCPUs (AMD EPYC).", "BoltzTraP2, band interpolation and Boltzmann transport (16 atoms, 15 bands, 222 irreducible k-points): 6 s on 4 vCPUs (Intel Xeon).", "BoltzTraP2, band interpolation and search for valleys (16 atoms, 15 bands, 222 irreducible k-points): 2 s on 4 vCPUs (Intel Xeon).", "Together these used 22 vCPU-minutes."]}}